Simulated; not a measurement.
{"formula": "Sc2HfTiAs4", "space_group": "P2/m", "property": "Bader charges", "method": {"name": "r²SCAN, with Bader's analysis of the density", "program": "our DFT code", "known_error": "In our tests on over 100 crystals, our DFT code's and VASP's mean charges of an element differed by 0.01 e in the median, and by about 0.3 e at most, in perchlorates, where our DFT code's match a calculation with all the electrons."}, "notes": ["A Bader charge is not an oxidation state: in a salt it's usually smaller, and in an alloy it also counts how the atoms share the space.", "Our own script averages the atoms' charges, and gives any maximum of the density on a bond between two like atoms of a non-metal or metalloid to those atoms.", "Electrons between the atoms, as in an electride, count as an atom's unless the density has a maximum there.", "The values leave out spin–orbit coupling.", "The remaining notes are on the crystal's structure and ground state.", "r²SCAN can give a metal moments that are too large, or that the real one lacks, and can choose the wrong order."], "values": {"mean_charges_e": {"Sc": 1.64, "Hf": 1.81, "Ti": 1.48, "As": -1.64}, "mean_basin_volumes_Å3": {"Sc": 11.0, "Hf": 13.9, "Ti": 11.1, "As": 27.3}}, "structure": {"cell": {"a": 6.579, "b": 3.804, "c": 6.621, "beta": 109.53}, "sites": [["Sc", "1a", 0, 0, 0], ["Sc", "1e", 0.5, 0.5, 0], ["Hf", "1f", 0, 0.5, 0.5], ["Ti", "1g", 0.5, 0, 0.5], ["As", "2m", 0.2526, 0, 0.7459], ["As", "2n", 0.257, 0.5, 0.258]], "relaxed_in": "r²SCAN", "starting_structure": "a calculated one from the Alexandria database"}, "ground_state": {"method": "r²SCAN", "program": "our DFT code", "energy_above_hull_meV_per_atom": 38, "magnetic_order": "antiferromagnetic"}, "run_times": {"this_property": ["Our DFT code, r²SCAN single point with Bader charges (16 atoms, 300 k-points, spin-polarised): 90 s on 16 vCPUs (AMD EPYC)."]}}